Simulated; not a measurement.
{"formula": "YSc2Fe", "space_group": "P4/mmm", "property": "Bader charges", "method": {"name": "r²SCAN, with Bader's analysis of the density", "program": "our DFT code", "known_error": "In our tests on over 100 crystals, our DFT code's and VASP's mean charges of an element differed by 0.01 e in the median, and by about 0.3 e at most, in perchlorates, where our DFT code's match a calculation with all the electrons."}, "notes": ["A Bader charge is not an oxidation state: in a salt it's usually smaller, and in an alloy it also counts how the atoms share the space.", "Our own script averages the atoms' charges, and gives any maximum of the density on a bond between two like atoms of a non-metal or metalloid to those atoms.", "Electrons between the atoms, as in an electride, count as an atom's unless the density has a maximum there.", "The remaining notes are on the crystal's structure and ground state.", "r²SCAN puts the magnetic metals Cr, Fe and Co too low in energy beside many of their compounds, so one that has been made can seem unstable, most of all where that element is among its competing phases.", "r²SCAN can give a metal moments that are too large, or that the real one lacks, and can choose the wrong order."], "caution": "Some of these results are doubtful; see the notes after them.", "structure": {"cell": {"a": 3.281, "c": 8.442}, "sites": [["Y", "1a", 0, 0, 0], ["Sc", "2h", 0.5, 0.5, 0.3205], ["Fe", "1b", 0, 0, 0.5]], "relaxed_in": "r²SCAN", "starting_structure": "a calculated one from the Alexandria database"}, "values": {"mean_charges_e": {"Y": null, "Sc": 1.11, "Fe": -2.02}, "mean_basin_volumes_Å3": {"Y": 31.4, "Sc": 15.1, "Fe": 27.7}, "electrons_outside_the_atoms_per_formula_unit": null}, "ground_state": {"method": "r²SCAN", "program": "our DFT code", "energy_above_hull_meV_per_atom": 152, "magnetic_order": "ferromagnetic"}, "notes_on_the_results": {"notes": ["The density has maxima away from the nuclei, whose 0.16 electrons per formula unit belong to no atom.", "Some are so faint that a small change of the density could remove them. Y has −0.04 e with them and about −0.16 without, so its charge is not settled."]}, "run_times": {"this_property": ["Our DFT code, r²SCAN single point with Bader charges (4 atoms, 2,250 k-points, spin-polarised): 98 s on 4 vCPUs (Intel Xeon)."]}}